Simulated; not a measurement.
{"formula": "CaCu3Rh4O12", "space_group": "Im-3", "property": "magnetic moments under pressure", "method": {"name": "r²SCAN, from cells of slightly less and more volume with the shape and atoms relaxed, at 0 K", "program": "dft", "known_error": "In our tests of r²SCAN on three strongly magnetic metals, the net moment's fall with pressure was within 12% of the measured one in two of them, but three times too small in YFe₂, and in 29 crystals whose d ln m/d ln V was 1 or more, another meta-GGA found no magnetic order in half, and typically differed by a factor of two in the rest."}, "notes": ["The remaining notes are on the crystal's structure and ground state.", "The measured crystal that matches it was made under high pressure, and may be only metastable at normal pressure.", "r²SCAN binds monovalent Cu in oxides too weakly against divalent Cu and the metal, by about 0.1 eV for each Cu atom in our test against measurement. So it makes Cu₂O unstable against CuO and Cu, though the real one is stable.", "Without a U, r²SCAN can turn an insulating oxide or halide with moments into a metal.", "r²SCAN can give a metal moments that are too large, or that the real one lacks, and can choose the wrong order."], "caution": "Some of these results are doubtful; see the notes after them.", "values": {"log_moment_slope_with_log_volume": 7.25, "hydrostatic_bulk_modulus_GPa": 230}, "structure": {"cell": {"a": 7.387}, "sites": [["Ca", "2a", 0, 0, 0], ["Cu", "6b", 0, 0.5, 0.5], ["Rh", "8c", 0.25, 0.25, 0.25], ["O", "24g", 0, 0.1672, 0.3108]], "relaxed_in": "r²SCAN", "starting_structure": "a measured one from the Crystallography Open Database"}, "ground_state": {"method": "r²SCAN", "program": "dft", "energy_above_hull_meV_per_atom": 9, "magnetic_order": "ferromagnetic"}, "notes_on_the_results": {"notes": ["With 2% less and more volume (steps of 0.02 in ln V), and the shape and atoms relaxed, in the same magnetic order, the pressure changes by +4.85 and −4.37 GPa, which is a bulk modulus of 230 GPa.", "The integral of the spin density's size, which is 0.08 μB per atom, changes by −11.43% when squeezed and by +17.56% when stretched, so d ln m/d ln V is 7.25. The net moment doesn't change.", "Its elastic constants didn't settle whether the structure is mechanically stable, and these results are for it with its symmetry kept.", "The remaining notes are on the crystal's structure and ground state.", "The Rh ions lie on a symmetry axis and, by a rough count from the net moment, may have their d level partly filled. Uniform strains that split it led to no clearly lower state, but no run started from a Jahn–Teller distortion that alternates from ion to ion. So r²SCAN could have missed a gap that needs such a distortion, or an order of the orbitals or charges."]}, "run_times": {"this_property": ["r²SCAN relaxation in a fixed cell, 3 runs (20 atoms, 8×8×8 k-mesh, spin-polarised): from 19 s (1 step) to 24 s (4 steps) on 16 vCPUs (AMD EPYC), summing to 65 s."]}}